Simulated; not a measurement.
{"formula": "Cu4GaGe", "space_group": "Cmcm", "property": "orbital make-up of the electronic states", "method": {"name": "r²SCAN, with Löwdin's projections of the states", "program": "our DFT code", "known_error": "In our tests on 61 crystals, our DFT code and VASP agreed within 0.05 eV on a centre and 1 point on a share nine times in ten, but another choice of orbitals often changes a share by 10 to 60% of itself, and typically moves a centre by 0.1 eV, or by 0.3 for an early metal's d and 0.7 for a metal's p."}, "notes": ["Our DFT code projects the states on free atoms' orbitals, made orthogonal by Löwdin's method, and our own script averages over energy, so counts and shares are approximate.", "A shell's centre is the mean energy of the middle 80% of its filled states, over all its element's atoms, and its marks are the means around their 10% and 90% points. Its count includes its share of the bonds, so a formally empty shell has one too.", "Energies are from the Fermi level, and states are counted down to −12 eV, or −17 for Ga 4s, Ga 4p, Ge 4s and Ge 4p. A shell may have gaps between its marks, so its centre is a mean and needn't be a level. Weight in a distant band can pull a mark far out, and the centre too.", "Densities of states are of both spins, and are converged to about 5%, except beside narrow peaks and in dips. Those at the Fermi level are averaged over about 0.1 eV, so beside a steep edge they take in its tail.", "The rest of the states lies in shells that aren't named, such as most elements' outer s, or in no orbital, as between the atoms. Most metals' empty p shells aren't projected on, so their neighbours' counts and shares take in part of that weight."], "structure": {"cell": {"a": 3.668, "b": 17.198, "c": 5.054}, "sites": [["Cu", "4a", 0, 0, 0], ["Cu", "4c", 0, 0.423, 0.25], ["Cu", "8f", 0, 0.1508, 0.5026], ["Ga", "4c", 0, 0.2727, 0.25], ["Ge", "4c", 0, 0.5791, 0.25]], "relaxed_in": "r²SCAN", "starting_structure": "a calculated one from the Alexandria database"}, "values": {"filled_shells": {"Cu 3d": {"electrons_per_atom": 9.7, "centre_eV": -3.49, "lower_mark_eV": -4.9, "upper_mark_eV": -2.3}, "Ga 4s": {"electrons_per_atom": 1.4, "centre_eV": -6.36, "lower_mark_eV": -9.1, "upper_mark_eV": -1.7}, "Ga 4p": {"electrons_per_atom": 2.3, "centre_eV": -3.49, "lower_mark_eV": -7.9, "upper_mark_eV": -0.6}, "Ge 4s": {"electrons_per_atom": 1.6, "centre_eV": -8.97, "lower_mark_eV": -11.5, "upper_mark_eV": -2.0}, "Ge 4p": {"electrons_per_atom": 3.3, "centre_eV": -4.11, "lower_mark_eV": -7.3, "upper_mark_eV": -0.6}}, "states_at_the_fermi_level_per_eV_per_atom": 0.31, "mean_states_per_eV_per_atom_in_ranges_from_the_fermi_level": {"−1.5 to 0 eV": 0.38, "−0.3 to 0 eV": 0.32, "0 to 0.3 eV": 0.29, "0 to 1.5 eV": 0.26}, "shares_at_the_fermi_level_percent": {"Ge 4p": 28, "Cu 3d": 24, "Ga 4p": 22, "Ga 4s": 4, "Ge 4s": 4, "the rest": 18}, "states_at_the_fermi_level_per_eV_per_atom_of_its_element": {"Cu 3d": 0.11, "Ga 4s": 0.075, "Ga 4p": 0.4, "Ge 4s": 0.074, "Ge 4p": 0.52}}, "ground_state": {"method": "r²SCAN", "program": "our DFT code", "energy_above_hull_meV_per_atom": 71, "magnetic_order": "none"}, "notes_on_the_results": {"notes": ["Within 1.5 eV of the Fermi level the density of states, per eV and atom and averaged over about 0.1 eV, is highest (0.45) at −1.35 eV. Within 1.5 eV of the Fermi level it is lowest (0.22) at +1.40 eV."]}, "run_times": {"this_property": ["Our DFT code, r²SCAN single point with density of states (12 atoms, 700 k-points, 4,212-point k-mesh for the density of states): 1.8 min on 16 vCPUs (Intel Xeon)."]}}